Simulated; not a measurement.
{"formula": "Rh2ZrGa", "space_group": "Fm-3m", "property": "plasma frequency and Fermi velocity", "method": {"name": "r²SCAN", "program": "The DFT code and BoltzTraP2 26.3.1", "known_error": "In our tests on 28 metals, its plasma frequencies missed the measured ones by 13% in the median and were mostly too high, most of all in the magnets Fe and FeSn, at 1.7 and 2.6 times the measured."}, "notes": ["BoltzTraP2 interpolated the bands from 120 irreducible k-points. The sums over the Fermi surface are at 300 K, without spin–orbit coupling. The plasma frequency is Drude's, unscreened. All electrons are taken to have one mean free path λ, which isn't calculated. Correlations that make electrons heavier are left out.", "These are the figures of the magnetic order that is given, and can change much with that order."], "caution": "The crystal's structure or ground state is in some doubt; see the notes after the results.", "values": {"plasma_frequency_eV": 4.21, "rms_fermi_velocity_1e5_m_per_s": 3.59, "resistivity_times_mean_free_path_1e-16_ohm_m2": 11.3, "spin_polarisation_of_current_percent": 14}, "structure": {"cell": {"a": 6.291}, "sites": [["Rh", "8c", 0.25, 0.25, 0.25], ["Zr", "4a", 0, 0, 0], ["Ga", "4b", 0.5, 0.5, 0.5]], "relaxed_in": "r²SCAN", "starting_structure": "a calculated one from the Materials Project"}, "ground_state": {"method": "r²SCAN", "program": "dft", "energy_above_hull_meV_per_atom": 40, "magnetic_order": "ferromagnetic", "kind_of_order_is_decided_in_this_method": false}, "notes_on_the_results": {"notes": ["The mean plasma frequency is 3.17 eV for the majority spin and 2.77 eV for the minority spin, which add in squares. In these sums the two spins have 0.52 and 0.30 states per eV and atom, with root-mean-square velocities of 3.39 and 3.91 × 10⁵ m/s. With one relaxation time, the current's spin polarisation is 14%, in favour of the majority spin.", "The remaining notes are on the crystal's structure and ground state.", "The crystal lies 40 meV per atom above another structure of this formula, one from OQMD in space group I4/mmm.", "The magnetic order is undecided, since the lowest states are too close to rank with confidence. DFT often gives a metal weak moments that the real one lacks, so this one's may not be real."]}, "run_times": {"this_property": ["r²SCAN single point with band energies, 2 runs (4 atoms, 15×15×15 k-mesh, spin-polarised): 22 s (bands at 56 k-points) and 26 s (bands at 120 k-points) on 4 vCPUs (Intel Xeon).", "r²SCAN single point with band energies (4 atoms, 15×15×15 k-mesh, bands at 320 k-points, spin-polarised): 7 s on 16 vCPUs (AMD EPYC).", "BoltzTraP2, band interpolation and Boltzmann transport, 2 runs (4 atoms, 6 bands): 7 s (56 irreducible k-points) and 8 s (120 irreducible k-points) on 4 vCPUs (AMD EPYC).", "Together these used 6.1 vCPU-minutes."]}}